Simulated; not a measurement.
{"formula": "ZnInGaO4", "space_group": "R3m", "property": "a dopant's or impurity's charge states, levels and formation energy", "of": {"defect": "interstitial Cr"}, "series": ["Guests between the atoms in ZnInGaO4 (R3m)", "Cr between the atoms in different crystals"], "results": {"r²SCAN": {"method": {"name": "r²SCAN supercell at one k-point, searched from several starting structures in PBEsol, corrected for its size, and set against HSE06's band edges, with the energies of the states that are stable or nearly so from a larger supercell of 175 atoms", "program": "VASP 6.6.1 for the supercells and the alignment of the band edges, and our DFT code for the host's permittivities, gap in HSE06 and competing phases, with our own scripts for the search, the relaxations and the size correction", "known_error": "As it's run here, against 10 measured levels of interstitials (all in Si or Ge), this method was 0.08 eV off on average, or 7% of the gap (18% at worst), where guessing mid-gap is 27% off. Any that it didn't find in the gap (2) count as at its edge. That passed our mark. The tests of the method as it's run here weren't blind: the calculation, and our rules for which values count, were refined after results on those cases had been seen, though nothing was fitted to them. Formation energies were checked only for 8 interstitial 3d metals in Si, and were 0.43 eV (16%) from measured ones on average, and mostly too low.", "formation_energies": "They are VASP's, all lowered by 0.21 eV, which is our DFT code's difference from it on single points at a charge of +3, each with its own elements. That is because VASP's PAW files here are lighter. At a charge of +5 the shifted energy still lies about 0.11 eV above our DFT code's."}, "values": {"host_band_gap_in_HSE06_eV": 3.03, "stable_charges": [4, 3, 2], "further_charges_may_be_stable": true, "transition_levels": [{"charges": "+4/+3", "above_valence_band_eV": 1.15, "below_conduction_band_eV": 1.87}, {"charges": "+3/+2", "above_valence_band_eV": null, "below_conduction_band_eV": null}], "formation_energy_with_fermi_level_at_valence_band_top_eV": {"+4": -5.76, "+3": -4.61, "+2": null}, "formation_energy_with_fermi_level_in_mid_gap_eV": -0.07, "growth_for_these_energies": {"favours_the_defect": "most", "chemical_potentials_from_elements_at_0_K_eV": {"Cr": -1.77}, "in_equilibrium_with": ["the phases into which the crystal would decompose, in its place", "solid InO from Alexandria", "solid ZnO from the Materials Project", "solid In₂O₃ from the Materials Project", "solid ZnCr₂O₄ from the Materials Project"]}, "unpaired_electrons": {"+4": 2, "+3": 3}, "capture_of_a_carrier": {"charge_before": 4, "captures": "electron", "zero_phonon_line_eV": 1.87, "relaxation_energy_eV": 1.08, "mean_phonon_energy_meV": null, "huang_rhys_factor": null, "classical_barrier_to_nonradiative_capture_eV": null, "emission_peak_if_radiative_eV": 0.79, "emission_width_at_300_K_eV": null}}, "bader_charges": {"method": "Bader's partition of r²SCAN's density in our DFT code, on VASP's structures and spins, in units of e. They are usually much smaller than formal charges.", "by_the_cell's_charge": {"+5": {"guest": 2.14, "nearest_neighbours": [{"element": "O", "count": 4, "mean_charge": -1.08, "in_the_perfect_crystal": -1.31}]}, "+4": {"guest": 2.0, "nearest_neighbours": [{"element": "O", "count": 5, "mean_charge": -1.2, "in_the_perfect_crystal": -1.31}]}, "+3": {"guest": 1.76, "nearest_neighbours": [{"element": "Zn", "count": 3, "mean_charge": 1.3, "in_the_perfect_crystal": 1.32}, {"element": "O", "count": 6, "mean_charge": -1.28, "in_the_perfect_crystal": -1.3}]}}}, "second_code": {"method": "Our DFT code repeated the stable states in r²SCAN as single points on VASP's structures and spins, with its own PAW files and its own energies of the elements. It then searched each for a lower electronic state, with the spin free and the atoms held. The structures, the band edges, any change in a larger supercell and any hydrogen-like estimate are taken from the first calculation, so those aren't checked.", "levels_above_valence_band": {"(+4/+3)": {"VASP_eV": 1.15, "dft_eV": 1.19, "difference_as_percent_of_the_gap": 1.2}}, "formation_energy_from_the_elements_in_mid_gap": {"dft_eV": -1.84, "difference_as_percent": -13.2}, "search_by_charge": {"+5": "It found no state more than 0.05 eV lower.", "+4": "It found no state more than 0.05 eV lower.", "+3": "It found no state more than 0.05 eV lower."}}}, "HSE06": {"method": {"name": "HSE06 supercell at one k-point, with the atoms relaxed from where r²SCAN left them after a search in PBEsol, and also from where the other hybrid did, and corrected for its size, with r²SCAN's changes of energy in a larger supercell of 175 atoms", "program": "Our DFT code, after the semilocal runs in VASP 6.6.1, with our own scripts for the search, the relaxations and the size correction", "known_error": "As it's run here, against 9 measured levels of interstitials (all in Si or Ge), this method was 0.13 eV off on average, or 12% of the gap (28% at worst), where guessing mid-gap is 26% off. Any that it didn't find in the gap (2) count as at its edge. That missed our pass mark, since it lacked over a fifth of the levels. It gave no value for 1 more. The tests of the method as it's run here weren't blind: the calculation, and our rules for which values count, were refined after results on those cases had been seen, though nothing was fitted to them."}, "values": {"host_band_gap_eV": 3.06, "stable_charges": null, "transition_levels": [{"charges": "+6/+4", "above_valence_band_eV": null, "below_conduction_band_eV": null}, {"charges": "+4/+3", "above_valence_band_eV": 0.84, "below_conduction_band_eV": 2.22}, {"charges": "+3/+2", "above_valence_band_eV": 2.6, "below_conduction_band_eV": 0.46}, {"charges": "+2/+1", "above_valence_band_eV": null, "below_conduction_band_eV": null}, {"charges": "+1/0", "above_valence_band_eV": null, "below_conduction_band_eV": null}], "capture_of_a_carrier": {"charge_before": 4, "captures": "electron", "zero_phonon_line_eV": 2.22, "relaxation_energy_eV": 1.47, "mean_phonon_energy_meV": null, "huang_rhys_factor": null, "classical_barrier_to_nonradiative_capture_eV": null, "emission_peak_if_radiative_eV": null, "emission_width_at_300_K_eV": null}}}, "DD-RSH-CAM": {"method": {"name": "DD-RSH-CAM supercell at one k-point, with the atoms relaxed from where r²SCAN left them after a search in PBEsol, and corrected for its size, with r²SCAN's changes of energy in a larger supercell of 175 atoms", "program": "Our DFT code, after the semilocal runs in VASP 6.6.1, with our own scripts for the search, the relaxations and the size correction", "known_error": "As it's run here, against 9 measured levels of interstitials (all in Si or Ge), this method was 0.23 eV off on average, or 20% of the gap (54% at worst), and mostly too high, where guessing mid-gap is 26% off. Any that it didn't find in the gap (2) count as at its edge. That missed our pass mark, since it lacked over a fifth of the levels. It gave no value for 1 more. The tests of the method as it's run here weren't blind: the calculation, and our rules for which values count, were refined after results on those cases had been seen, though nothing was fitted to them."}, "values": {"host_band_gap_eV": 4.49, "stable_charges": null, "transition_levels": [{"charges": "+6/+4", "above_valence_band_eV": null, "below_conduction_band_eV": null}, {"charges": "+4/+3", "above_valence_band_eV": 1.23, "below_conduction_band_eV": 3.26}, {"charges": "+3/+2", "above_valence_band_eV": 3.54, "below_conduction_band_eV": 0.94}, {"charges": "+2/+1", "above_valence_band_eV": null, "below_conduction_band_eV": null}, {"charges": "+1/0", "above_valence_band_eV": null, "below_conduction_band_eV": null}], "capture_of_a_carrier": {"charge_before": 4, "captures": "electron", "zero_phonon_line_eV": 3.26, "relaxation_energy_eV": 1.61, "mean_phonon_energy_meV": null, "huang_rhys_factor": null, "classical_barrier_to_nonradiative_capture_eV": null, "emission_peak_if_radiative_eV": 1.65, "emission_width_at_300_K_eV": 0.88}}}}, "formation_energy_from_the_elements_in_mid_gap": {"about": "The guest comes from its element at 0 K, and any atom that it replaces returns to its own, so no compound limits their chemical potentials. The Fermi level is in the middle of HSE06's gap, and each method has its own lowest charge there. The elements have r²SCAN's structures and magnetic orders in each method, but for weak moments and moves worth under 0.05 eV, and any change that r²SCAN found in a larger supercell is added in each. Unless it's noted otherwise, the r²SCAN and rev-vdW-DF2 values are VASP's, shifted by our DFT code's difference from it on single points in r²SCAN. The HSE06 value comes from the same code and supercells as its levels, with no dispersion forces. The rev-vdW-DF2 value comes from single points in VASP on r²SCAN's structures and spins, at each charge within 0.5 eV of the lowest in r²SCAN. HSE06's and rev-vdW-DF2's formation energies haven't been checked against measurements. The charge in mid-gap is +3 in r²SCAN, +4 in rev-vdW-DF2. The shift of VASP's values is 0.21 eV downwards.", "r²SCAN": {"program": "VASP, shifted towards our DFT code", "charge": 3, "energy_eV": -1.84}, "HSE06": {"no_value": "It isn't settled in this method."}, "rev-vdW-DF2": {"program": "VASP, shifted towards our DFT code", "charge": 4, "energy_eV": -1.15}, "agreement": {"on_the_sign": "they agree", "spread_eV": 0.69, "spread_as_percent_of_the_mean_size": 46}}, "explaining_quantities": {"about": "These are for the first supercell, and the charges that came out stable, except those whose energy is only an estimate. Each functional relaxes from the last one's structure, and stops once it's predicted to gain under 8 meV more (16 in r²SCAN, after its first step), so distances may be a few hundredths of an Å off its own minimum, or still the last one's. One k-point can split bonds that should be equal, by as much as 6% for a soft centre in a narrow gap, and so a splitting of that size doesn't show a real distortion. A guest's move off its site may be false too. Orbitals are Kohn–Sham ones at the supercell's one k-point, which misses the band edges, and count from that functional's own valence-band top with no correction for the cell's charge, so they aren't transition levels. The nearest atoms needn't all be bonded.", "host_band_edges_on_r²SCAN's_structure_with_the_mean_potentials_aligned": {"r²SCAN": {"valence_band_top_eV": 0.0, "conduction_band_bottom_eV": 1.76}, "HSE06": {"valence_band_top_eV": -0.96, "conduction_band_bottom_eV": 2.07}}, "host_static_permittivity_in_r²SCAN_principal_values": [9.4, 9.4, 13.0], "r²SCAN": {"moments_and_shares": "within VASP's atomic spheres", "by_charge": {"+5": {"is_settled": false, "nearest_atoms_Å": {"O": [1.65, 1.76, 1.77, 1.84]}, "largest_move_of_a_host_atom_Å": 2.52, "the_cell's_moment_μB": 1, "moment_on_the_guest_μB": 1.01, "highest_filled_orbital": {"eV": -0.25, "percent_on_the_guest": 51}, "lowest_empty_orbital": {"eV": 0.68, "percent_on_the_guest": 66}}, "+4": {"nearest_atoms_Å": {"O": [1.77, 1.79, 1.81, 1.98, 2.04]}, "largest_move_of_a_host_atom_Å": 2.33, "the_cell's_moment_μB": 2, "moment_on_the_guest_μB": 1.84, "highest_filled_orbital": {"eV": -0.02, "percent_on_the_guest": 58}, "lowest_empty_orbital": {"eV": 1.94, "percent_on_the_guest": 61}}, "+3": {"nearest_atoms_Å": {"O": [2.0, 2.01, 2.01, 2.09, 2.11, 2.11], "Zn": [2.44, 2.43, 2.43]}, "largest_move_of_a_host_atom_Å": 0.38, "the_cell's_moment_μB": 3, "moment_on_the_guest_μB": 2.61, "highest_filled_orbital": {"eV": 0.09, "percent_on_the_guest": 60}, "lowest_empty_orbital": {"eV": 2.53, "percent_on_the_guest": 2}}}}, "HSE06": {"moments_and_shares": "Hirshfeld's and Voronoi's, in our DFT code", "by_charge": {"+6": {"is_settled": false, "nearest_atoms_Å": {"O": [1.63, 1.63, 1.63, 1.66]}, "largest_move_of_a_host_atom_Å": 3.99, "the_cell's_moment_μB": 0, "highest_filled_orbital": {"eV": -0.1, "percent_on_the_guest": 0}, "lowest_empty_orbital": {"eV": 2.54, "percent_on_the_guest": 60}}, "+4": {"is_settled": false, "nearest_atoms_Å": {"O": [1.75, 1.77, 1.79, 1.97, 2.05]}, "largest_move_of_a_host_atom_Å": 2.34, "the_cell's_moment_μB": 2, "moment_on_the_guest_μB": 1.88, "highest_filled_orbital": {"eV": -0.24, "percent_on_the_guest": 26}, "lowest_empty_orbital": {"eV": 3.51, "percent_on_the_guest": 36}}, "+3": {"is_settled": false, "nearest_atoms_Å": {"O": [1.98, 2.0, 2.0, 2.09, 2.1, 2.11], "Zn": [2.43, 2.43, 2.43]}, "largest_move_of_a_host_atom_Å": 0.37, "the_cell's_moment_μB": 3, "moment_on_the_guest_μB": 2.72, "highest_filled_orbital": {"eV": -0.11, "percent_on_the_guest": 28}, "lowest_empty_orbital": {"eV": 3.85, "percent_on_the_guest": 1}}, "+2": {"is_settled": false, "nearest_atoms_Å": {"O": [2.01, 2.11, 2.13, 2.16, 2.34, 2.4], "Zn": [2.42, 2.42, 2.44]}, "largest_move_of_a_host_atom_Å": 0.34, "the_cell's_moment_μB": 4, "moment_on_the_guest_μB": 3.49, "highest_filled_orbital": {"eV": 2.22, "percent_on_the_guest": 67}, "lowest_empty_orbital": {"eV": 3.91, "percent_on_the_guest": 1}}}}, "DD-RSH-CAM": {"moments_and_shares": "Hirshfeld's and Voronoi's, in our DFT code", "by_charge": {"+6": {"is_settled": false, "nearest_atoms_Å": {"O": [1.6, 1.61, 1.61, 1.64]}, "largest_move_of_a_host_atom_Å": 3.97, "the_cell's_moment_μB": 0, "highest_filled_orbital": {"eV": -0.02, "percent_on_the_guest": 0}, "lowest_empty_orbital": {"eV": 4.32, "percent_on_the_guest": 61}}, "+4": {"is_settled": false, "nearest_atoms_Å": {"O": [1.75, 1.77, 1.79, 1.95, 2.05]}, "largest_move_of_a_host_atom_Å": 2.36, "the_cell's_moment_μB": 2, "moment_on_the_guest_μB": 1.96, "highest_filled_orbital": {"eV": -0.23, "percent_on_the_guest": 0}, "lowest_empty_orbital": {"eV": 5.07, "percent_on_the_guest": 22}}, "+3": {"is_settled": false, "nearest_atoms_Å": {"O": [1.96, 1.97, 1.98, 2.09, 2.1, 2.1], "Zn": [2.42, 2.43, 2.43]}, "largest_move_of_a_host_atom_Å": 0.36, "the_cell's_moment_μB": 3, "moment_on_the_guest_μB": 2.76, "highest_filled_orbital": {"eV": -0.16, "percent_on_the_guest": 3}, "lowest_empty_orbital": {"eV": 5.33, "percent_on_the_guest": 1}}, "+2": {"is_settled": false, "nearest_atoms_Å": {"O": [2.01, 2.12, 2.14, 2.16, 2.34, 2.39], "Zn": [2.41, 2.41, 2.44]}, "largest_move_of_a_host_atom_Å": 0.33, "the_cell's_moment_μB": 4, "moment_on_the_guest_μB": 3.56, "highest_filled_orbital": {"eV": 1.77, "percent_on_the_guest": 59}, "lowest_empty_orbital": {"eV": 5.38, "percent_on_the_guest": 1}}}}}, "structure": {"host": {"relaxed_in": "r²SCAN", "relaxed_by": "our DFT code", "cell": {"a": 3.311, "c": 25.765}, "sites": [["Zn", "3a", 0, 0, 0], ["In", "3a", 0, 0, 0.2157], ["Ga", "3a", 0, 0, 0.4317], ["O", "3a", 0, 0, 0.0977], ["O", "3a", 0, 0, 0.3553], ["O", "3a", 0, 0, 0.5074], ["O", "3a", 0, 0, 0.9235]], "starting_structure": "a calculated one from the Materials Project"}, "defect_in_r²SCAN": {"supercell_vectors_Å": [[-4.966, -8.601, 0.0], [4.966, -8.601, 0.0], [-1.655, -4.779, 8.588]], "the_16_nearest_atoms_from_the_guest_by_charge_Å": {"+5, not settled": [["O", 1.43, -0.83, 0.1], ["O", -1.55, -0.79, 0.28], ["O", -0.08, 1.74, 0.29], ["O", -0.27, 0.16, -1.81], ["O", 0.0, 0.0, 2.14], ["Zn", -2.01, 1.15, -1.27], ["Ga", -1.71, -0.93, 2.46], ["Ga", -0.04, 1.94, 2.46], ["Ga", 1.6, -0.92, 2.66], ["Zn", 3.27, 0.08, -0.2], ["Zn", 1.56, -2.88, -0.19], ["Zn", 1.69, 2.93, -0.13], ["Zn", -1.7, -2.93, -0.12], ["Zn", -1.67, 3.17, -0.01], ["Zn", -3.62, -0.11, -0.02], ["O", -3.26, 1.88, 0.27]], "+4": [["O", -0.02, 1.75, 0.24], ["O", -1.49, -0.98, 0.16], ["O", 1.53, -0.95, 0.22], ["O", 0.01, -0.2, -1.97], ["O", -0.02, -0.07, 2.04], ["Zn", 0.01, -2.16, -1.33], ["Ga", -0.02, 1.85, 2.38], ["Ga", 1.66, -1.05, 2.32], ["Ga", -1.68, -1.05, 2.37], ["Zn", 1.69, 2.77, -0.25], ["Zn", -1.72, 2.77, -0.3], ["Zn", 3.34, -0.04, -0.33], ["Zn", -3.4, -0.02, -0.29], ["Zn", -1.87, -3.09, -0.1], ["Zn", 1.86, -3.12, -0.13], ["In", 0.0, 1.84, -3.24]], "+3": [["O", 1.47, -0.85, -1.05], ["O", -1.47, -0.85, -1.07], ["O", 0.0, 1.71, -1.07], ["O", -1.49, 0.86, 1.18], ["O", 1.5, 0.86, 1.21], ["O", 0.0, -1.73, 1.21], ["Zn", 1.94, -1.12, 0.94], ["Zn", -0.01, 2.25, 0.94], ["Zn", -1.95, -1.12, 0.94], ["In", 1.69, 0.98, -2.37], ["In", 0.0, -1.96, -2.37], ["In", -1.69, 0.97, -2.38], ["O", 0.04, -0.02, -3.34], ["O", -1.68, -0.97, 3.19], ["O", 0.0, 1.94, 3.2], ["O", 1.67, -0.97, 3.23]]}}}, "notes": {"on all the methods": ["Charges from +6 to +2 were calculated, in a supercell of 63 atoms whose images lie 9.9 Å apart. There, at one mean-value k-point, away from Γ, VASP relaxed 141 defect structures with PBEsol, and then, with r²SCAN, the best at each charge that the defect held. A relaxation stops, often at its first step in the second functional, once it is predicted to gain under 4 meV more in the first or 8 meV in the second (16 after its first step), and that gain is counted. One that runs out of steps may have up to 50 meV left. The size correction (after Kumagai and Oba) uses a static permittivity of 9.4 to 13.0 by axis. Of the structures in PBEsol, 72 began from random places, at charges of +5, +4 and +3. An earlier best structure at each such charge was also relaxed further in PBEsol, towards a tolerance of 0.2 meV. Where PBEsol left other forms near the best there, the lowest few were relaxed in r²SCAN too. Last, two in PBEsol began from the best structure of a nearby charge. That stage, with its finds carried to nearby charges, lowered the first supercell's own state by 2.02 eV at +6, 1.88 eV at +5 and 1.25 eV at +4. Since the first supercell's size can decide between close structures, one more of them, at a charge of +4, was relaxed in r²SCAN in a larger one too. No clearly lower state came of that.", "Only its likeliest places and some random ones were calculated, so a lower one may have been missed.", "A guest that takes a host atom's site, and leaves that atom between the others, can count as this defect too, but the search often misses such forms. The values aren't compared with those of the two as separate defects, which may cost less.", "Only the nearest neighbours are listed, so longer bonds may be left out.", "Every value leaves out spin–orbit coupling, which in r²SCAN narrows the host's gap by 0.02 eV (1%).", "The host was relaxed with its symmetry kept. On a coarser k-mesh that both codes took, VASP's gap with the supercell's PAW files differs from our DFT code's in HSE06 by −0.051 eV (−1.7%), and in DD-RSH-CAM by −0.065 eV (−1.5%). The conduction-band bottom is set by our DFT code's gap, so depths below it from VASP's cells would change by as much against VASP's own.", "DD-RSH-CAM's share of exact exchange comes from the electronic permittivity in r²SCAN, and wasn't made self-consistent. Fitted to the screening in the random-phase approximation on r²SCAN's bands, its inverse range is 1.45 Å⁻¹.", "The search can still miss a lower structure. In 91 settled defects of a random sample, twelve further random starting structures at each charge that they held lowered the least energy at some Fermi level by over 0.1 eV in 11, in r²SCAN's first supercell. The median of those falls was 0.4 eV (17% of the gap), and the largest 1.9 eV. Counting unstable charges too, 27 of 424 states fell by over 0.1 eV. This record's search had one more round than was tested there, and how often that still misses a structure wasn't measured.", "To scale any error here, 0.1 eV is 3.3% of this crystal's gap in HSE06. The tests and other runs of ours that the methods' notes cite mostly used earlier builds of the programs."], "on r²SCAN": ["Aligned by the mean electrostatic potential, HSE06's valence-band top lies 0.96 eV below r²SCAN's, and its conduction-band bottom 0.32 eV above r²SCAN's, whose gap is 1.76 eV with the supercell's settings. Unless it is said below, a deep level stays put while those edges move, so its depth changes by that edge's shift.", "With r²SCAN, VASP also relaxed the states that are stable or nearly so in a larger supercell, of 175 atoms whose images lie 12.8 Å apart, and corrected them likewise. That changed their energies by −0.36 eV at +4 and −0.38 eV at +3. One more state was run in that cell, but at a charge of +5, not every run there finished and came to rest, so its energy is less sure. The results include those changes, while the structures and the relaxation that follows a capture are the first cell's. Any other charge takes the change of the nearest one that was repeated. Counting from the valence-band top, the first cell alone gave (+5/+4) at 0.24 eV; (+4/+3) at 1.17 eV; (+3/+2) not settled; (+2/+1) not settled; (+1/0) not settled. Not all of that is settled. A still larger cell might move the formation energy by up to as much again, either way.", "The level (+3/+2) isn't given: a further electron may well be held like the one before it, but this method can't show how deeply. It isn't known whether the defect can turn negative.", "At a charge of +4, with two unpaired electrons and 92% of the atoms' spin on one Cr, it has 5 O at 1.77 to 2.04 Å, and one Zn atom has moved 2.3 Å away from it. At a charge of +3, with three unpaired electrons and 96% of the atoms' spin on one Cr, it has 6 O at 2.00 to 2.11 Å and 3 Zn at 2.43 Å. At a charge of +5, with one unpaired electron and 85% of the atoms' spin on one Cr, it has 4 O at 1.65 to 1.84 Å, and one Zn atom has moved 2.5 Å away from it.", "These energies put the crystal 22 meV per atom above its competing phases of other formulas, which is within the functional's error, so it is taken as level with them, which narrows the chemical potentials' range or fixes them. From its element at 0 K, whatever else that would form, it costs 1.77 eV less.", "At a charge of +4 the defect can capture an electron from the conduction-band bottom, which frees 1.87 eV. The atoms then rearrange, by 25.3 amu^½ Å in mass-weighted distance, and give 1.08 eV to phonons, so the emission peaks at 0.79 eV. Of that relaxation, 0.32 eV is the correction for the cell's size, mostly for the ions' polarisation beyond it. The motion and its forces are only those within the cell. An atom moves by 1.5 Å or more, even to the nearest copy of the final structure. Any error in HSE06's gap passes into these energies. With the atoms held, the captured electron's level lies near its band as the supercell's own run has that, which needn't be at the edge from which these energies count. So it may be mixed with that band's states, which would weaken the forces, and the phonons' energy, the Huang–Rhys factor and any emission's width aren't settled. One pair of parabolas doesn't describe so long a move, so the phonons' energy, the Huang–Rhys factor and the barrier can't be trusted. This isn't the light of a transition within Cr's own d or f shells, which wasn't calculated. In our tests of an earlier version of this method in GaN, emission peaks were 0.15 to 0.9 eV too low, or 4 to 26% of its gap. The guest has a host atom's site at a charge of +4 but not at +3, so the zero-phonon line and any relaxation energy include that rearrangement, which a capture may not bring about.", "At a charge of +2 at least one starting structure didn't settle, or moved atoms too far out for this cell, and is left out. Where Cr has a partly filled d or f shell, its levels are less sure, since r²SCAN misplaces such a shell. At a charge of +5 the correction for the cell's size is 5.6 eV. It takes the charge as a point, and hasn't been tested here at so high a charge, so what rests on that state is less sure than usual.", "These further numbers aren't settled. A state at a charge of +2 isn't counted, since some of the charge is in a band. If it is counted, then by r²SCAN's own states, at +6, +5, +4, +3 and +2, (+3/+2) lies 1.29 eV inside the conduction band. A carrier in a wide orbital is counted from its band edge there, and moves with it from r²SCAN to HSE06. The energy of so spread an electron depends on the cell. At its one k-point, the perfect crystal's lowest empty level lies 0.97 eV above the conduction-band bottom.", "At a charge of +5 the larger supercell gave no usable energy for its lowest state, so that charge's energy and levels aren't settled. Whether a charge more positive than +4 is stable isn't known, since that turns on an energy that this method can't give. Whether a charge more negative than +2 is stable isn't known, since that turns on an energy that this method can't give.", "These numbers aren't settled, and are only for information. With the Fermi level at the valence-band top, the formation energy came out at −5.52 eV at a charge of +6, −6.00 eV at +5, −1.83 eV or less at +2, 1.09 eV or less at +1 and 4.09 eV or less at 0. A bound isn't a run's energy, but that of the next charge with a weakly bound carrier added. Counted from the valence-band top, the runs put the level (+5/+4) at 0.24 eV.", "O₂ is taken as no richer than at 1000 K and 1 bar, and all else is at 0 K. With the Fermi level less than 1.54 eV above the valence-band top its energy is below zero, so it would form until it had pushed the Fermi level back.", "The size correction reaches 4.0 eV in the first supercell, so the energy at a charge of +4 and +3 is less sure. HSE06 often makes so wide a gap too narrow, by a few tenths of an eV or, in the widest, by over 2 eV, so levels may lie further from one edge or both than is given, and one just inside the true gap may be missed. The edges' error also passes into the formation energies of charged states, and of those with a shallow or localised carrier.", "The chemical potentials rest on energies at 0 K in r²SCAN, by our DFT code, of the elements, the host and any competing phases, each relaxed within its symmetry and searched for lower magnetic states in small cells. Those phases were picked from lists of known and predicted crystals by earlier calculations and learned potentials' estimates, so one may have been missed. Unmeasured cells that seem to be only the host with a little of the guest weren't counted.", "The potentials depend on a compound of which our lists have no measured structure. If it isn't really so stable, the defect would usually cost less.", "At a charge of +5 and +4 it has in effect taken one Zn's site in the first supercell, so the atom without a site is the host's."], "on HSE06": ["Our DFT code then relaxed the perfect cell and six of the defect's structures in HSE06, on the same lattice. The perfect cell's atoms moved by up to 0.01 Å, which gained 0.02 eV, and the defect's structures were given the same moves beforehand. The valence-band top and the gap of 3.06 eV are HSE06's by our DFT code for the crystal's own cell, whose atoms were relaxed likewise, but on a k-mesh and with its symmetry kept. That widened the gap by 0.03 eV.", "The study in r²SCAN has these doubts. At a charge of +5 the larger supercell gave no usable energy for its lowest state, so that charge's energy and levels aren't settled. Whether a charge more positive than +4 is stable isn't known, since that turns on an energy that this method can't give. Whether a charge more negative than +2 is stable isn't known, since that turns on an energy that this method can't give. The hybrid started only from its structures and what those became in the other hybrid, so a level beside a charge of +5 isn't settled here either.", "At each structure's end our DFT code searched for a lower electronic state, with the net spin free. The atoms were held in that search, so it can miss a state that is lower only once they have moved. For the states that count it found none more than 0.03 eV lower.", "At a charge of +2 the defect was also relaxed from the structure and spin that it has in DD-RSH-CAM, which gave the state that counts, whose gain on relaxing is from there.", "With r²SCAN, VASP also relaxed the states that are stable or nearly so in a larger supercell, of 175 atoms whose images lie 12.8 Å apart, and corrected them likewise. That changed their energies by −0.36 eV at +4 and −0.38 eV at +3. One more state was run in that cell, but at a charge of +5, not every run there finished and came to rest, so its energy is less sure. HSE06 wasn't run in that cell, and its energies at those charges are given the same changes. Any other charge takes the change of the nearest one that was repeated.", "As the Fermi level rises through the gap, the defect's charge seems to go from +6 to +4, then +3, then +2, then +1, then 0. (+6/+4) isn't settled, and came out 0.32 eV above the valence-band top and 2.73 eV below the conduction-band bottom. It takes more than one electron at once (negative U), and there the charge +5 lies 0.43 eV higher. (+4/+3) lies 0.84 eV above the valence-band top and 2.22 eV below the conduction-band bottom. (+3/+2) lies 2.60 eV above the valence-band top and 0.46 eV below the conduction-band bottom. (+2/+1) isn't settled: at a charge of +1, a further electron may well be held like the one before it, but this method can't show by how much. (+1/0) isn't settled: at a charge of +1, a further electron may well be held like the one before it, but this method can't show by how much. It isn't known whether the defect can turn negative.", "Counting from the valence-band top, the study from r²SCAN's energies, in HSE06's gap of 3.03 eV on r²SCAN's structure, has (+5/+4) at 0.24 eV; (+4/+3) at 1.15 eV; (+3/+2) not settled; (+2/+1) not settled; (+1/0) not settled. Not all of that study's levels are settled.", "At a charge of +4, with two unpaired electrons and 94% of the atoms' spin on one Cr, it has 5 O at 1.75 to 2.05 Å, and one Zn atom has moved 2.3 Å away from it. At a charge of +3, with three unpaired electrons and 90% of the atoms' spin on one Cr, it has 6 O at 1.98 to 2.11 Å. At a charge of +6, it has 4 O at 1.63 to 1.66 Å, and one Zn atom has moved 4.0 Å away from it. At a charge of +2, with four unpaired electrons and 87% of the atoms' spin on one Cr, it has 6 O at 2.01 to 2.40 Å and 3 Zn at 2.43 Å.", "The defect's own relaxation in HSE06 gained 0.98 eV at +6, 0.10 eV at +5, 0.06 eV at +4, 0.05 eV at +3 and 0.01 eV at +2.", "At a charge of +4 the defect can capture an electron from the conduction-band bottom, which frees 2.22 eV. The atoms then rearrange, by 25.3 amu^½ Å in mass-weighted distance, and give 1.47 eV to phonons, so the emission peaks at 0.75 eV. Of that relaxation, 0.28 eV is the correction for the cell's size, mostly for the ions' polarisation beyond it. The motion and its forces are only those within the cell. An atom moves by 1.5 Å or more, even to the nearest copy of the final structure. Any error in HSE06's gap passes into these energies. One pair of parabolas doesn't describe so long a move, so the phonons' energy, the Huang–Rhys factor and the barrier can't be trusted. This isn't the light of a transition within Cr's own d or f shells, which wasn't calculated. By these energies so much of what the capture frees goes to phonons that it would hardly give light, so its peak and width are only for information. This hybrid's light, as it's calculated here, wasn't checked against measurement. The guest has a host atom's site at a charge of +4 but not at +3, so the zero-phonon line and any relaxation energy include that rearrangement, which a capture may not bring about.", "At a charge of +2 at least one starting structure didn't settle, or moved atoms too far out for this cell, and is left out. Where Cr has a partly filled d or f shell, its levels are less sure, since its starting structures and spins come from semilocal functionals, and a hybrid too can misplace such a shell. At a charge of +6 the correction for the cell's size is 5.2 eV. It takes the charge as a point, and hasn't been tested here at so high a charge, so what rests on that state is less sure than usual.", "HSE06 often makes so wide a gap too narrow, by a few tenths of an eV or, in the widest, by over 2 eV, so levels may lie further from one edge or both than is given, and one just inside the true gap may be missed.", "At a charge of +6 and +4 it has in effect taken one Zn's site in the first supercell, so the atom without a site is the host's."], "on DD-RSH-CAM": ["Our DFT code then relaxed the perfect cell and five of the defect's structures in DD-RSH-CAM, on the same lattice. The perfect cell's atoms moved by up to 0.02 Å, which gained 0.06 eV, and the defect's structures were given the same moves beforehand. The valence-band top and the gap of 4.49 eV are DD-RSH-CAM's by our DFT code for the crystal's own cell, whose atoms were relaxed likewise, but on a k-mesh and with its symmetry kept. That widened the gap by 0.06 eV. DD-RSH-CAM's share of exact exchange falls from 100% at short range to 24% at long range, which is the inverse of the crystal's electronic permittivity, and is half way between at 0.3 Å.", "The study in r²SCAN has these doubts. At a charge of +5 the larger supercell gave no usable energy for its lowest state, so that charge's energy and levels aren't settled. Whether a charge more positive than +4 is stable isn't known, since that turns on an energy that this method can't give. Whether a charge more negative than +2 is stable isn't known, since that turns on an energy that this method can't give. The hybrid started only from its structures, so a level beside a charge of +5 isn't settled here either.", "At each structure's end our DFT code searched for a lower electronic state, with the net spin free. The atoms were held in that search, so it can miss a state that is lower only once they have moved. For the states that count it found none more than 0.03 eV lower.", "With r²SCAN, VASP also relaxed the states that are stable or nearly so in a larger supercell, of 175 atoms whose images lie 12.8 Å apart, and corrected them likewise. That changed their energies by −0.36 eV at +4 and −0.38 eV at +3. One more state was run in that cell, but at a charge of +5, not every run there finished and came to rest, so its energy is less sure. DD-RSH-CAM wasn't run in that cell, and its energies at those charges are given the same changes. Any other charge takes the change of the nearest one that was repeated.", "As the Fermi level rises through the gap, the defect's charge seems to go from +6 to +4, then +3, then +2, then +1, then 0. (+6/+4) isn't settled, and came out 0.54 eV above the valence-band top and 3.94 eV below the conduction-band bottom. It takes more than one electron at once (negative U), and there the charge +5 lies 0.46 eV higher. (+4/+3) lies 1.23 eV above the valence-band top and 3.26 eV below the conduction-band bottom. (+3/+2) lies 3.54 eV above the valence-band top and 0.94 eV below the conduction-band bottom. (+2/+1) isn't settled: at a charge of +1, a further electron may well be held like the one before it, but this method can't show by how much. (+1/0) isn't settled: at a charge of +1, a further electron may well be held like the one before it, but this method can't show by how much. It isn't known whether the defect can turn negative.", "Counting from the valence-band top, the study from r²SCAN's energies, in HSE06's gap of 3.0 eV, has (+5/+4) at 0.24 eV; (+4/+3) at 1.15 eV; (+3/+2) not settled; (+2/+1) not settled; (+1/0) not settled. That puts (+5/+4) 2.79 eV and (+4/+3) 1.87 eV below HSE06's conduction-band bottom. Not all of that study's levels are settled.", "At a charge of +4, with two unpaired electrons and 95% of the atoms' spin on one Cr, it has 5 O at 1.75 to 2.05 Å, and one Zn atom has moved 2.4 Å away from it. At a charge of +3, with three unpaired electrons and 92% of the atoms' spin on one Cr, it has 6 O at 1.96 to 2.10 Å. At a charge of +6, it has 4 O at 1.60 to 1.64 Å, and one Zn atom has moved 4.0 Å away from it. At a charge of +2, with four unpaired electrons and 89% of the atoms' spin on one Cr, it has 6 O at 2.01 to 2.39 Å and 3 Zn at 2.42 Å.", "The defect's own relaxation in DD-RSH-CAM gained 1.35 eV at +6, 0.25 eV at +5, 0.13 eV at +4, 0.10 eV at +3 and 0.99 eV at +2.", "At a charge of +4 the defect can capture an electron from the conduction-band bottom, which frees 3.26 eV. The atoms then rearrange, by 25.5 amu^½ Å in mass-weighted distance, and give 1.61 eV to phonons, so the emission peaks at 1.65 eV. Of that relaxation, 0.28 eV is the correction for the cell's size, mostly for the ions' polarisation beyond it. The motion and its forces are only those within the cell. An atom moves by 1.5 Å or more, even to the nearest copy of the final structure. Any error in DD-RSH-CAM's gap passes into these energies. One pair of parabolas doesn't describe so long a move, so the phonons' energy, the Huang–Rhys factor and the barrier can't be trusted. This isn't the light of a transition within Cr's own d or f shells, which wasn't calculated. This hybrid's light, as it's calculated here, wasn't checked against measurement. The guest has a host atom's site at a charge of +4 but not at +3, so the zero-phonon line and any relaxation energy include that rearrangement, which a capture may not bring about.", "At a charge of +2 at least one starting structure didn't settle, or moved atoms too far out for this cell, and is left out. Where Cr has a partly filled d or f shell, its levels are less sure, since its starting structures and spins come from semilocal functionals, and a hybrid too can misplace such a shell. At a charge of +6 the correction for the cell's size is 5.3 eV. It takes the charge as a point, and hasn't been tested here at so high a charge, so what rests on that state is less sure than usual.", "In our tests on oxides of Zn, Cd or main-group metals, DD-RSH-CAM's gap was usually wider than the measured one, in nine of them by 0.7 eV on average. So this gap may be too wide, and levels may lie nearer one edge or both than is given.", "At a charge of +6 and +4 it has in effect taken one Zn's site in the first supercell, so the atom without a site is the host's."]}, "run_times": ["HSE06 single point, with a search for lower states, in our DFT code, 2 runs (63 to 64 atoms): 171 to 363 s each on 8 vCPUs (AMD EPYC).", "HSE06 relaxation, with a search for lower states, in our DFT code, 6 runs (63 to 64 atoms): 124 to 871 s each on 8 vCPUs (AMD EPYC, Intel Xeon).", "HSE06 band edges of the host in our DFT code (7 atoms): 11 s on 16 vCPUs (AMD EPYC).", "HSE06 relaxation of the host's own cell in our DFT code (7 atoms): 36 s on 8 vCPUs (AMD EPYC).", "HSE06 band edges of the host in our DFT code (7 atoms): 19 s on 8 vCPUs (AMD EPYC).", "HSE06 relaxation, with a search for lower states, in our DFT code, 3 runs (64 atoms): 26 to 32 s each on one H200.", "DD-RSH-CAM single point, with a search for lower states, in our DFT code, 2 runs (63 to 64 atoms): 296 to 609 s each on 8 vCPUs (AMD EPYC).", "DD-RSH-CAM relaxation, with a search for lower states, in our DFT code, 6 runs (63 to 64 atoms): 214 to 1,499 s each on 8 vCPUs (AMD EPYC, Intel Xeon).", "DD-RSH-CAM band edges of the host in our DFT code (7 atoms): 19 s on 16 vCPUs (AMD EPYC).", "DD-RSH-CAM relaxation of the host's own cell in our DFT code (7 atoms): 60 s on 8 vCPUs (AMD EPYC).", "DD-RSH-CAM band edges of the host in our DFT code (7 atoms): 63 s on 8 vCPUs (Intel Xeon).", "DD-RSH-CAM relaxation, with a search for lower states, in our DFT code, 2 runs (64 atoms): 42 to 67 s each on one H200.", "HSE06 single point of a reference in our DFT code (2 atoms): 29 s on 8 vCPUs (AMD EPYC).", "r²SCAN single point, with a search for lower states, in our DFT code, 4 runs (63 to 64 atoms): 30 to 71 s each on 8 vCPUs (AMD EPYC).", "r²SCAN single point of a reference in our DFT code (2 atoms): 8 s on 8 vCPUs (AMD EPYC)."]}